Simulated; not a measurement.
{"formula": "LiBiBO3", "space_group": "P-1", "property": "relaxed structure and formation energy", "method": {"name": "r²SCAN", "program": "dft", "known_error": "On oxides and halides in our tests, it missed measured formation enthalpies by 0.07 eV per atom and volumes by 1% on average. Its competing phases and elements may have used any of our builds. Put on one zero, their energies agreed within 0.13 meV per atom in nine of ten, but about one magnetic run in fifty ended in another state."}, "notes": ["A learned potential took the relaxation's first steps, and DFT finished it. No distortion of lower symmetry was looked for, except any that an order of spins or orbitals brings, so the crystal may be unstable against one.", "The values with spin–orbit coupling rest on a further run, with no atom moved. All the others leave it out. In our tests on four compounds of Pb, formation energies lay 0.12 eV per atom below measured enthalpies on average without the coupling, and 0.03 below with it.", "The hull is built from a list of measured and predicted phases of these elements, in the same method. Most of those were relaxed by a learned potential and then loosely by DFT, which in a few left the potential's cell as it was.", "Without spin–orbit coupling, which lowers free atoms of Tl, Pb, Bi and Po, the cohesive energy is too high.", "A label such as O1 counts that element's sites, in the structure's order.", "The formation energy is relative to bcc Li, rhombohedral Bi, α-rhombohedral B and O₂ molecules.", "Our list of phases has no other structure of this formula, so none was compared.", "The gap in r²SCAN is typically 20 to 30% too narrow, by our tests.", "With spin–orbit coupling a gap in r²SCAN is usually too narrow, so it needn't be nearer the real one than the gap without."], "values": {"formation_energy_eV_per_atom": -1.981, "energy_above_hull_meV_per_atom": 84, "cohesive_energy_eV_per_atom": 5.08, "band_gap_eV": 1.15, "gap_is_direct": false, "least_direct_gap_eV": 1.33, "density_g_per_cm3": 5.59, "volume_Å3_per_atom": 13.61, "magnetic_order": "none", "formation_energy_with_spin_orbit_eV_per_atom": -1.937, "band_gap_with_spin_orbit_eV": 0.99, "least_direct_gap_with_spin_orbit_eV": 1.15, "dimensions_of_bonding": 3, "is_polar": false, "nearest_neighbours_Å": {"B–O": 1.37, "Li–O": 1.87, "Bi–O": 2.23}, "neighbours": {"Li": "4 O at 1.87 to 2.09 Å [LiO₄, with angles of 93 to 121°]", "Bi": "4 O (2 at 2.23 to 2.27 and 2 at 2.56 to 2.61 Å, the nearest two 75° apart), 1 Bi at 3.08 Å and 1 Li at 3.09 Å [BiO₄, flat, with angles of 58 to 169°]", "B": "3 O (2 at 1.37 and 1 at 1.38 Å)", "O1": "1 B at 1.38 Å, 2 Li at 1.93 and 2.09 Å and 1 Bi at 2.27 Å", "O2": "1 B at 1.37 Å, 1 Li at 1.88 Å and 1 Bi at 2.23 Å", "O3": "1 B at 1.37 Å, 1 Li at 1.87 Å and 2 Bi at 2.56 and 2.61 Å"}, "shortest_distances_of_other_pairs_Å": {"Li–Li": 2.65, "Bi–B": 2.78}, "lowest_mixture_of_other_formulas": [{"formula": "LiBO2", "space_group": "I-42d", "share_of_atoms": 0.667, "formation_energy_eV_per_atom": -2.562, "structure_is_from": "the Materials Project"}, {"formula": "Bi2O3", "space_group": "P2_1/c", "share_of_atoms": 0.278, "formation_energy_eV_per_atom": -1.284, "structure_is_from": "the Materials Project"}, {"formula": "Bi", "share_of_atoms": 0.056}], "energy_above_that_mixture_meV_per_atom": 84}, "structure": {"cell": {"a": 5.141, "b": 5.538, "c": 6.603, "alpha": 79.69, "beta": 80.39, "gamma": 62.53}, "sites": [["Li", "2i", 0.2295, 0.4106, 0.3598], ["Bi", "2i", 0.0592, 0.9636, 0.7681], ["B", "2i", 0.4601, 0.1916, 0.7268], ["O", "2i", 0.1699, 0.3242, 0.6814], ["O", "2i", 0.3746, 0.6722, 0.2756], ["O", "2i", 0.4098, 0.0886, 0.2333]], "relaxed_in": "r²SCAN", "before_relaxation": {"source": "a calculated one from the Alexandria database", "space_group": "P-1", "cell": {"a": 5.195, "b": 5.635, "c": 6.583, "alpha": 81.16, "beta": 82.38, "gamma": 63.27}, "sites": [["Li", "2i", 0.2352, 0.4077, 0.3589], ["Bi", "2i", 0.0453, 0.9746, 0.7595], ["B", "2i", 0.453, 0.1971, 0.7272], ["O", "2i", 0.1635, 0.3279, 0.6842], ["O", "2i", 0.3841, 0.6652, 0.2725], ["O", "2i", 0.4135, 0.0786, 0.2403]]}}, "notes_on_the_results": {"notes": ["Through its 4 O, Li shares edges with 1 Li and 1 Bi, and corners with 3 Bi and 4 B. Through its 4 O, Bi shares edges with 1 Li and 2 B, and corners with 3 Li and 2 Bi (Bi–O–Bi 169°). Through its 3 O, B shares edges with 2 Bi, and corners with 4 Li.", "No moments survive from a start with parallel spins.", "The band gap is indirect, from the zone-boundary point k = (0.5, 0.5, 0.5) to the zone-boundary point k = (0.5, 0, 0.5). The least direct gap lies at a point near k = (0.61, 0.33, 0.51). Here k is in the reciprocal axes of the conventional cell."]}, "run_times": {"relaxation_and_ground_state": ["The learned potential PET-MAD, first guess at the structure, which DFT may not use (12 atoms): 13 s on 4 vCPUs (AMD EPYC).", "r²SCAN single point, 2 runs (12 atoms): 5 s (48 k-points) and 7 s (60 k-points, spin-polarised) on 4 vCPUs (AMD EPYC).", "r²SCAN single point (12 atoms, 280 k-points): 5 s on 16 vCPUs (AMD EPYC).", "r²SCAN relaxation (12 atoms, 60 k-points, 9 steps): 7 s on 16 vCPUs (AMD EPYC).", "r²SCAN single point with band energies (12 atoms, 60 k-points, bands at 203 k-points): 6 s on 16 vCPUs (AMD EPYC).", "r²SCAN single point with band energies, 2 runs (12 atoms, 60 k-points): 6 s (bands at 39 k-points) and 7 s (bands at 30 k-points) on 4 vCPUs (AMD EPYC).", "r²SCAN+SOC single point with band energies, 2 runs (12 atoms, 48 k-points): 5 s (bands at 12 k-points) and 5 s (with a search for the band edges over many further k-points) on 16 vCPUs (AMD EPYC).", "Together these used 10 vCPU-minutes."]}}